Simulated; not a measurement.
{"material": "amorphous SiO₂/largely crystalline HfO₂ with an oxide layer of 75% Sm and 25% P", "family": "dipole layers between amorphous silica and largely crystalline hafnia", "design": {"dopant": "Sm", "codopant": "P", "share": 25}, "added_cations_1e14_per_cm2": {"P": 1.81, "Sm": 5.44}, "method": "Learned potentials made this structure. NEP89 quenched the two films, and PET-MAD relaxed them, and then, with every mass set to 25 u, melted the middle of the stack at 5000 K, held it at 3200 K for 4.5 ps, cooled it to 1400 K in 9 ps and then to 100 K, and relaxed it. r²SCAN in our DFT code at 500 eV (PAW, Γ point, dipole correction) then relaxed it for up to 12 steps, towards 0.12 eV/Å. Atoms tagged 0 stayed where the potentials put them, and those tagged 2 moved as one body. The undoped stacks' and crystalline oxides' values were calculated beforehand in our DFT code, with the same PAW files. A threshold shift is the vacuum step of a blank, which is the same stack with a layer of HfO₂, less this stack's. The learned potential is poor for open 4f shells, so it melted Y in place of Sm, and only the DFT relaxation tells the two apart. There Sm is trivalent, with its 4f electrons held in the core, so their levels are left out of the gap. In trials with P alone, no chain of bonds joined the silica to the hafnia in 3 of 16 cells. The shift of such a cell is that of two separate faces with the oxide between them, and not of a bonded gate stack.", "check_against_measurements": "This method missed its check: for six elements, differences between mean shifts were 0.32 V off, where 0.25 was allowed and predicting no change gives 0.44. That supports a large change's direction, and not its size. The other quantities are unchecked. No measured shift was compared for P. No measured shift was compared for Sm.", "limits": "There is no silicon channel, gate metal or fixed charge, and the layer was put at the interface by hand. The potentials have no explicit long-range electrostatics. PET-MAD's energies favour large dipoles more than r²SCAN's do, so it probably exaggerates differences between layers. The slab's free faces can set its gap. The melt's height is fixed by an assumed volume for each oxide, which the added thickness mostly repeats.", "note": "This is one small glass. Its step scatters from glass to glass by 0.6 to 1.2 V, depending on the layer, so only the mean of many is a prediction. A state's shares are as our DFT code divides it among the atoms, and another division would give other shares.", "caution": "Some of these results are doubtful; see the notes after them.", "zero_of_the_shifts": "The blank only adds HfO₂ to HfO₂, which should shift nothing, yet its vacuum step lies 0.26 ± 0.05 V from that of the stack with no layer, for an unknown cause. So the zero of these shifts is unsure by about that much, and those from the blank were mostly more negative than the measured ones.", "threshold_shift_of_all_cells_V": {"mean": -0.531, "standard_error": 0.08, "cells": 126, "mean_from_the_stack_with_no_layer": -0.278}, "r2SCAN": {"vacuum_step_hafnia_less_silica_eV": -1.296, "slab_gap_eV": 4.156, "highest_filled_state_shares": {"O": 0.95, "Si": 0.0, "Hf": 0.05, "P": 0.0, "Sm": 0.0}, "lowest_empty_state_shares": {"O": 0.4, "Si": 0.0, "Hf": 0.6, "P": 0.0, "Sm": 0.0}, "threshold_shift_V": -0.043, "largest_force_left_eV_per_angstrom": 0.113, "dopants": {"P": {"effective_coordination_number": 3.97, "oxygen_bond_angstrom": 1.532, "share_of_its_oxygens_on_Si": 0.25, "share_of_its_oxygens_on_Hf": 0.5}, "Sm": {"effective_coordination_number": 5.61, "oxygen_bond_angstrom": 2.363, "share_of_its_oxygens_on_Si": 0.41, "share_of_its_oxygens_on_Hf": 0.52}}, "Si_O_Si_bridges": 42, "oxygens_on_one_Si": 12, "O_O_bonds": 0}, "structure_from_the_learned_potentials": {"cell_angstrom": [10.5, 10.5, 30.0], "elements": "O Si O O O O Si O O O Si O O O Si O O Si O Si O Si O O O Si O Si Si O Si Si O O O O Si O O O O O Si O O O O O Si Si Si Si O O O O O O O O Si O O Si Si Si O O Si O Si O Hf O O O Hf Hf Hf O O O Hf Hf O O O Hf Hf O O Hf O O O O Hf O O Hf Hf Hf O O O O O O Hf O Hf O O O O O Hf O Hf Hf O Hf O Hf O O O O O O Hf O Hf O O O O O Hf Hf O O O O O O O O O O P Sm O P O O O Sm Sm Sm O O Sm O Sm O", "tags": "1010111101100101101110101000101111011100001000010010101001000001011011002222222111221221121211111221122211222111212121212121212122112212121112111111111111111111111111", "positions_angstrom": [[6.935, 1.462, 13.921], [9.276, 6.598, 9.007], [1.307, 10.017, 10.219], [2.996, 5.014, 5.29], [8.105, 2.399, 11.004], [9.719, 7.591, 13.545], [7.918, 2.591, 14.615], [10.468, 9.948, 12.407], [1.563, 6.036, 7.021], [8.413, 6.343, 10.361], [0.007, 0.149, 10.937], [9.256, 2.443, 7.575], [2.486, 1.594, 9.015], [8.042, 9.611, 13.488], [8.118, 1.306, 7.464], [9.032, 10.442, 10.313], [5.336, 5.832, 17.06], [5.619, 5.34, 8.561], [3.124, 1.033, 11.497], [2.713, 0.339, 10.024], [2.113, 4.702, 14.893], [3.418, 9.474, 7.544], [1.54, 2.032, 13.503], [8.483, 7.932, 8.489], [5.453, 9.706, 13.647], [4.455, 5.193, 5.993], [5.246, 6.572, 5.631], [1.819, 4.564, 6.358], [6.734, 0.055, 13.122], [4.248, 5.209, 7.651], [2.61, 2.414, 12.372], [0.661, 3.255, 10.466], [7.488, 4.701, 12.05], [10.022, 4.165, 11.208], [0.328, 7.123, 8.954], [6.482, 7.07, 12.193], [9.593, 9.228, 13.53], [2.082, 3.469, 11.215], [0.644, 3.569, 8.862], [4.739, 2.2, 7.707], [10.146, 8.079, 6.58], [4.772, 8.794, 6.969], [9.337, 6.691, 14.844], [6.522, 4.073, 8.042], [7.016, 1.912, 6.43], [3.622, 9.763, 9.147], [6.17, 6.789, 8.089], [6.713, 0.299, 11.493], [5.922, 2.996, 6.951], [5.887, 7.631, 6.716], [7.746, 0.957, 10.41], [8.675, 8.676, 7.063], [6.993, 3.838, 15.162], [8.685, 10.321, 7.112], [0.254, 1.734, 10.867], [0.257, 4.085, 6.255], [2.465, 3.141, 6.879], [9.744, 5.209, 15.19], [2.119, 8.528, 7.398], [7.323, 1.287, 8.878], [10.026, 3.853, 7.708], [3.101, 0.407, 6.811], [5.366, 3.873, 5.691], [7.013, 5.983, 11.156], [0.922, 7.451, 7.46], [3.605, 4.26, 14.476], [3.798, 3.246, 13.2], [9.201, 5.213, 8.108], [8.648, 3.616, 11.886], [5.794, 5.44, 10.166], [3.167, 1.871, 7.559], [7.318, 8.254, 6.226], [9.772, 2.357, 23.18], [8.417, 9.361, 24.641], [3.167, 5.857, 24.65], [8.417, 5.856, 24.642], [9.785, 5.856, 23.173], [7.116, 4.104, 24.279], [9.785, 9.358, 23.172], [7.013, 7.348, 18.617], [7.114, 4.521, 18.397], [4.618, 8.388, 15.997], [1.87, 7.606, 24.28], [7.122, 7.607, 24.272], [1.613, 7.592, 19.063], [8.359, 0.621, 22.69], [5.967, 2.359, 24.708], [10.472, 2.305, 18.999], [5.62, 5.832, 19.208], [3.109, 4.099, 22.699], [3.287, 1.002, 16.088], [1.862, 0.609, 24.287], [8.685, 1.292, 18.424], [4.612, 9.897, 20.972], [9.661, 4.303, 18.792], [4.307, 7.471, 18.976], [5.915, 3.893, 16.803], [0.715, 2.357, 24.71], [5.638, 4.104, 22.895], [6.519, 0.48, 20.941], [3.299, 4.018, 20.535], [4.533, 5.857, 23.178], [0.389, 4.104, 22.897], [5.977, 5.862, 24.7], [9.021, 2.154, 15.665], [1.882, 3.025, 19.582], [3.121, 7.609, 22.696], [5.637, 0.611, 22.896], [4.52, 2.358, 23.187], [6.343, 0.42, 18.919], [2.939, 0.62, 20.518], [4.431, 5.805, 20.982], [5.978, 9.355, 24.702], [9.603, 7.25, 18.901], [5.648, 7.608, 22.884], [7.198, 9.177, 20.733], [7.116, 0.61, 24.279], [1.875, 8.465, 15.716], [4.532, 9.359, 23.18], [0.461, 9.182, 19.492], [3.158, 2.36, 24.668], [3.016, 7.447, 20.535], [8.36, 4.098, 22.691], [8.218, 3.996, 20.546], [0.726, 5.86, 24.704], [1.967, 5.673, 20.713], [3.166, 9.36, 24.652], [4.151, 2.262, 21.12], [0.389, 0.611, 22.896], [3.108, 0.621, 22.701], [2.976, 2.346, 17.48], [1.024, 2.447, 17.142], [1.864, 4.104, 24.286], [8.409, 2.359, 24.659], [2.097, 9.258, 20.778], [0.399, 7.608, 22.887], [7.07, 5.774, 20.672], [8.372, 7.609, 22.686], [8.261, 7.501, 20.547], [0.584, 5.762, 19.275], [9.748, 8.998, 20.996], [0.725, 9.354, 24.703], [3.566, 0.889, 18.691], [7.027, 2.433, 20.758], [8.96, 3.102, 13.396], [9.758, 2.648, 20.896], [6.579, 2.015, 17.136], [4.394, 4.043, 18.798], [0.296, 9.563, 17.404], [4.075, 3.532, 15.968], [0.434, 8.842, 16.103], [8.402, 6.066, 17.446], [9.627, 5.806, 21.059], [7.356, 0.866, 17.784], [1.751, 5.363, 17.733], [7.377, 10.112, 16.922], [7.792, 6.914, 15.324], [5.924, 7.336, 14.218], [3.554, 9.932, 14.887], [5.648, 8.946, 17.942], [10.108, 7.513, 16.14], [4.416, 5.686, 14.453], [0.365, 3.207, 15.028], [0.919, 0.632, 19.639], [3.163, 6.378, 16.492], [10.316, 9.701, 14.954]]}, "structure_after_r2SCAN": {"cell_angstrom": [10.5, 10.5, 30.0], "elements": "O Si O O O O Si O O O Si O O O Si O O Si O Si O Si O O O Si O Si Si O Si Si O O O O Si O O O O O Si O O O O O Si Si Si Si O O O O O O O O Si O O Si Si Si O O Si O Si O Hf O O O Hf Hf Hf O O O Hf Hf O O O Hf Hf O O Hf O O O O Hf O O Hf Hf Hf O O O O O O Hf O Hf O O O O O Hf O Hf Hf O Hf O Hf O O O O O O Hf O Hf O O O O O Hf Hf O O O O O O O O O O P Sm O P O O O Sm Sm Sm O O Sm O Sm O", "tags": "1010111101100101101110101000101111011100001000010010101001000001011011002222222111221221121211111221122211222111212121212121212122112212121112111111111111111111111111", "positions_angstrom": [[7.036, 1.323, 13.851], [9.276, 6.598, 9.007], [1.304, 10.008, 10.139], [2.996, 5.014, 5.29], [8.112, 2.438, 10.932], [9.845, 7.479, 13.256], [8.078, 2.385, 14.54], [10.5, 9.926, 12.322], [1.563, 6.036, 7.021], [8.44, 6.305, 10.346], [0.017, 0.14, 10.869], [9.256, 2.443, 7.575], [2.486, 1.594, 9.015], [8.057, 9.447, 13.304], [8.118, 1.306, 7.464], [9.044, 10.461, 10.252], [5.773, 5.478, 16.829], [5.619, 5.34, 8.561], [3.246, 0.932, 11.41], [2.715, 0.316, 9.981], [2.252, 4.595, 14.567], [3.418, 9.474, 7.544], [1.812, 1.748, 13.454], [8.483, 7.932, 8.489], [5.486, 9.627, 13.485], [4.455, 5.193, 5.993], [5.246, 6.572, 5.631], [1.819, 4.564, 6.358], [6.781, -0.042, 13.014], [4.248, 5.209, 7.651], [2.763, 2.292, 12.279], [0.695, 3.235, 10.463], [7.561, 4.721, 12.078], [10.076, 4.158, 11.211], [0.328, 7.123, 8.954], [6.468, 7.122, 12.01], [9.614, 9.1, 13.354], [2.128, 3.382, 11.21], [0.644, 3.569, 8.862], [4.739, 2.2, 7.707], [10.146, 8.079, 6.58], [4.772, 8.794, 6.969], [9.485, 6.508, 14.512], [6.522, 4.073, 8.042], [7.016, 1.912, 6.43], [3.622, 9.763, 9.147], [6.17, 6.789, 8.089], [6.722, 0.289, 11.415], [5.922, 2.996, 6.951], [5.887, 7.631, 6.716], [7.763, 0.976, 10.386], [8.675, 8.676, 7.063], [7.241, 3.662, 15.155], [8.685, 10.321, 7.112], [0.273, 1.72, 10.863], [0.257, 4.085, 6.255], [2.465, 3.141, 6.879], [9.879, 5.025, 14.844], [2.119, 8.528, 7.398], [7.323, 1.287, 8.878], [10.026, 3.853, 7.708], [3.101, 0.407, 6.811], [5.366, 3.873, 5.691], [7.035, 5.951, 11.121], [0.922, 7.451, 7.46], [3.76, 4.137, 14.263], [3.994, 3.106, 13.014], [9.201, 5.213, 8.108], [8.69, 3.602, 11.865], [5.817, 5.366, 10.157], [3.167, 1.871, 7.559], [7.318, 8.254, 6.226], [9.964, 1.885, 22.846], [8.609, 8.888, 24.307], [3.358, 5.384, 24.317], [8.608, 5.384, 24.308], [9.976, 5.383, 22.84], [7.307, 3.632, 23.946], [9.976, 8.886, 22.838], [7.056, 7.038, 18.491], [7.233, 4.045, 18.291], [4.557, 8.212, 15.821], [2.062, 7.134, 23.947], [7.314, 7.135, 23.938], [1.731, 7.079, 18.666], [8.55, 0.148, 22.356], [6.159, 1.886, 24.375], [10.615, 1.778, 18.703], [5.848, 5.48, 18.994], [3.3, 3.627, 22.366], [3.749, 0.882, 15.847], [2.054, 0.136, 23.954], [8.879, 0.79, 18.108], [4.812, 9.448, 20.563], [9.822, 3.752, 18.47], [4.325, 6.908, 18.607], [5.993, 3.459, 16.676], [0.906, 1.885, 24.376], [5.829, 3.632, 22.562], [6.731, 0.096, 20.656], [3.478, 3.528, 20.238], [4.724, 5.385, 22.844], [0.58, 3.632, 22.564], [6.168, 5.39, 24.366], [9.209, 1.864, 15.513], [2.158, 2.362, 19.351], [3.313, 7.137, 22.362], [5.828, 0.139, 22.562], [4.712, 1.886, 22.853], [6.511, 0.188, 18.661], [3.086, 0.173, 20.186], [4.57, 5.343, 20.669], [6.17, 8.883, 24.368], [9.679, 6.782, 18.544], [5.839, 7.136, 22.55], [7.438, 8.821, 20.459], [7.307, 0.137, 23.945], [1.907, 8.311, 15.415], [4.724, 8.886, 22.846], [0.627, 8.704, 19.181], [3.35, 1.888, 24.335], [3.097, 6.901, 20.208], [8.551, 3.626, 22.358], [8.405, 3.584, 20.213], [0.917, 5.388, 24.371], [2.086, 5.13, 20.33], [3.358, 8.888, 24.318], [4.387, 1.788, 20.784], [0.58, 0.139, 22.563], [3.299, 0.148, 22.367], [3.161, 2.014, 17.313], [1.242, 1.932, 16.912], [2.056, 3.632, 23.953], [8.601, 1.886, 24.326], [2.301, 8.753, 20.398], [0.591, 7.135, 22.553], [7.24, 5.372, 20.476], [8.564, 7.137, 22.353], [8.402, 7.097, 20.22], [0.637, 5.287, 18.924], [9.95, 8.505, 20.685], [0.916, 8.882, 24.369], [3.734, 0.29, 18.338], [7.253, 2.027, 20.523], [9.049, 2.936, 13.294], [9.955, 2.188, 20.582], [6.824, 1.612, 16.784], [4.516, 3.533, 18.441], [0.362, 9.266, 17.192], [4.153, 3.432, 15.766], [0.482, 8.616, 15.851], [8.329, 5.677, 16.996], [9.814, 5.334, 20.706], [7.521, 0.44, 17.484], [1.848, 4.724, 17.448], [7.426, 9.649, 16.699], [7.945, 6.725, 14.97], [5.985, 7.295, 14.121], [3.489, 9.861, 14.513], [5.429, 8.814, 17.847], [10.224, 7.264, 15.852], [4.577, 5.537, 14.281], [0.565, 3.012, 14.917], [1.062, 0.135, 19.412], [3.284, 6.09, 16.369], [10.282, 9.531, 14.805]]}, "notes_on_the_results": {"known_limit": "Where our DFT code holds a lanthanide's 4f shell in the core, it uses pslibrary's PAW files with an added f projector. That projector was set by agreement with VASP, so a repeat in VASP isn't wholly independent. "}, "run_times": ["melt and quench of 2 cells with the learned potential PET-MAD, 64 runs (166 atoms): 2,978 to 6,451 s each on 4 vCPUs (AMD EPYC, Intel Xeon).", "r²SCAN relaxation in our DFT code, 128 runs (166 atoms): 169 to 1,270 s each on 16 vCPUs (AMD EPYC, Intel Xeon).", "HSE06 single point in our DFT code, 3 runs (166 atoms): 434 to 578 s each on 16 vCPUs (AMD EPYC)."]}